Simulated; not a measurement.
{"material": "amorphous SiO₂/largely crystalline HfO₂ with an oxide layer of 50% Ag and 50% Ba", "family": "dipole layers between amorphous silica and largely crystalline hafnia", "design": {"dopant": "Ag", "codopant": "Ba", "share": 50}, "added_cations_1e14_per_cm2": {"Ag": 3.63, "Ba": 3.63}, "method": "Learned potentials made this structure. NEP89 quenched the two films, and PET-MAD relaxed them, and then, with every mass set to 25 u, melted the middle of the stack at 5000 K, held it at 3200 K for 4.5 ps, cooled it to 1400 K in 9 ps and then to 100 K, and relaxed it. r²SCAN at 500 eV (PAW, Γ point, dipole correction) then relaxed it for up to 12 steps, towards 0.12 eV/Å. Atoms tagged 0 stayed where the potentials put them, and those tagged 2 moved as one body. The undoped stacks' and crystalline oxides' values were calculated beforehand in the DFT code, with the same PAW files. A threshold shift is the vacuum step of a blank, which is the same stack with a layer of HfO₂, less this stack's.", "check_against_measurements": "This method missed its check: for six elements, differences between mean shifts were 0.32 V off, where 0.25 was allowed and predicting no change gives 0.44. That supports a large change's direction, and not its size. The other quantities are unchecked. No measured shift was compared for Ag. No measured shift was compared for Ba.", "limits": "There is no silicon channel, gate metal or fixed charge, and the layer was put at the interface by hand. The potentials have no explicit long-range electrostatics. PET-MAD's energies favour large dipoles more than r²SCAN's do, so it probably exaggerates differences between layers. The slab's free faces can set its gap. The melt's height is fixed by an assumed volume for each oxide, which the added thickness mostly repeats.", "note": "This is one small glass. Its step scatters from glass to glass by 0.6 to 1.2 V, depending on the layer, so only the mean of many is a prediction. A state's shares are as the DFT code divides it among the atoms, and another division would give other shares.", "zero_of_the_shifts": "The blank only adds HfO₂ to HfO₂, which should shift nothing, yet its vacuum step lies 0.26 ± 0.05 V from that of the stack with no layer, for an unknown cause. So the zero of these shifts is unsure by about that much, and those from the blank were mostly more negative than the measured ones.", "threshold_shift_of_all_cells_V": {"mean": -1.157, "standard_error": 0.089, "cells": 121, "mean_from_the_stack_with_no_layer": -0.899}, "r2SCAN": {"vacuum_step_hafnia_less_silica_eV": 0.31, "slab_gap_eV": 2.337, "highest_filled_state_shares": {"O": 0.43, "Si": 0.01, "Hf": 0.01, "Ba": 0.0, "Ag": 0.55}, "lowest_empty_state_shares": {"O": 0.57, "Si": 0.12, "Hf": 0.01, "Ba": 0.09, "Ag": 0.21}, "threshold_shift_V": -1.226, "largest_force_left_eV_per_angstrom": 0.031, "dopants": {"Ag": {"effective_coordination_number": 2.34, "oxygen_bond_angstrom": 2.146, "share_of_its_oxygens_on_Si": 0.5, "share_of_its_oxygens_on_Hf": 0.62}, "Ba": {"effective_coordination_number": 4.15, "oxygen_bond_angstrom": 2.573, "share_of_its_oxygens_on_Si": 0.43, "share_of_its_oxygens_on_Hf": 0.64}}, "Si_O_Si_bridges": 44, "oxygens_on_one_Si": 8, "O_O_bonds": 0}, "structure_from_the_learned_potentials": {"cell_angstrom": [10.5, 10.5, 30.0], "elements": "O O O O O O O O O O Si O O Si O Si O Si Si Si O O Si O Si Si O O O O O O O O O Si Si Si Si O O O O Si Si Si Si O O O O O O Si O Si Si Si O Si Si O O O Si O O O O O O O O O Hf O O Hf O O O O Hf Hf O Hf Hf O O O O O O O Hf Hf Hf O O O Hf O O O O Hf O O O O O Hf Hf O O O O Hf O O O Hf Hf O O Hf Hf O O O Hf O Hf O O Hf Hf O Hf O Hf O O O Ba O O O Ba Ag O O Ag Ba O Ag Ag Ba", "tags": "11111101011001100110110011000111111010000000110010101101010001010100000021221212222211112112111112211221111222121222221121212211222221111121221111111111111111", "positions_angstrom": [[4.086, 7.011, 14.715], [8.807, 9.982, 14.908], [10.472, 0.044, 11.295], [0.858, 2.368, 11.773], [7.632, 4.586, 10.402], [4.035, 2.111, 13.338], [4.453, 9.65, 7.141], [10.301, 4.578, 10.945], [8.537, 1.467, 6.692], [2.453, 4.934, 15.197], [3.401, 5.333, 11.988], [7.376, 3.233, 5.379], [0.946, 4.693, 7.381], [7.378, 9.573, 14.11], [5.587, 0.155, 10.913], [6.876, 3.673, 9.303], [5.668, 2.308, 6.904], [7.586, 1.926, 13.44], [1.106, 3.617, 10.758], [7.638, 4.477, 6.42], [8.639, 6.819, 11.167], [6.982, 2.118, 9.742], [7.037, 1.801, 6.164], [3.736, 7.984, 9.2], [4.944, 3.356, 13.777], [9.759, 10.049, 9.887], [4.227, 7.091, 6.793], [0.634, 2.072, 6.973], [2.06, 8.692, 7.274], [8.375, 9.352, 10.366], [2.518, 4.234, 11.187], [4.207, 6.189, 10.906], [6.538, 3.122, 13.321], [4.587, 4.641, 12.844], [2.398, 6.202, 12.861], [10.15, 5.696, 7.405], [7.702, 8.179, 11.272], [1.544, 3.213, 7.71], [5.978, 0.838, 9.552], [6.539, 0.26, 5.788], [0.088, 8.867, 9.107], [5.784, 6.479, 8.77], [7.687, 3.846, 7.918], [4.573, 2.698, 8.03], [9.582, 0.94, 15.167], [4.98, 7.191, 9.966], [0.469, 8.68, 7.525], [9.09, 5.178, 6.28], [6.159, 7.899, 10.843], [5.279, 3.87, 8.945], [6.834, 0.497, 13.534], [10.352, 9.984, 6.749], [1.363, 7.38, 14.949], [10.252, 1.319, 12.313], [9.738, 0.863, 8.879], [2.596, 6.438, 14.501], [5.798, 6.813, 7.162], [9.021, 5.446, 10.382], [4.536, 1.378, 8.986], [9.944, 0.983, 7.279], [3.575, 8.362, 7.611], [7.739, 8.566, 12.857], [6.461, 5.6, 6.334], [4.986, 3.816, 15.324], [6.073, 9.755, 7.004], [8.729, 1.879, 12.262], [9.519, 5.755, 8.898], [6.605, 8.215, 6.852], [3.15, 3.108, 7.37], [6.627, 10.364, 8.42], [1.504, 2.949, 9.298], [10.481, 7.232, 7.008], [4.642, 1.27, 22.803], [1.118, 5.546, 19.257], [1.14, 7.991, 24.193], [1.137, 9.244, 22.61], [4.518, 2.645, 17.812], [6.388, 5.406, 23.092], [2.682, 0.277, 16.689], [1.142, 6.519, 22.805], [6.388, 4.031, 24.563], [8.136, 9.246, 22.61], [9.889, 5.408, 23.093], [4.641, 2.739, 24.194], [2.517, 8.3, 19.766], [1.184, 3.951, 20.517], [9.784, 1.205, 18.719], [2.07, 3.191, 17.455], [8.139, 6.522, 22.803], [9.819, 5.106, 21.003], [10.181, 2.692, 20.166], [1.142, 3.993, 22.613], [3.107, 6.248, 17.437], [8.458, 10.226, 18.68], [3.038, 6.419, 19.377], [1.144, 9.576, 20.487], [2.917, 1.505, 18.288], [2.891, 1.591, 24.62], [2.889, 4.032, 24.571], [1.186, 0.444, 18.999], [8.118, 3.606, 20.35], [9.884, 1.593, 24.62], [2.891, 6.843, 24.621], [6.331, 5.102, 20.945], [8.427, 2.072, 14.845], [6.367, 6.18, 19.006], [4.596, 4.933, 18.949], [6.389, 9.283, 24.568], [8.14, 1.274, 22.794], [4.639, 6.521, 22.801], [2.914, 10.478, 21.068], [9.887, 0.157, 23.094], [4.718, 3.642, 20.518], [6.388, 6.84, 24.62], [9.889, 6.842, 24.619], [4.645, 9.246, 22.608], [4.636, 3.994, 22.612], [2.889, 0.157, 23.093], [10.176, 8.159, 20.235], [8.284, 2.483, 18.616], [1.138, 1.269, 22.81], [4.523, 9.413, 20.384], [4.641, 7.99, 24.192], [9.825, 0.099, 20.94], [2.89, 9.284, 24.562], [8.139, 2.741, 24.189], [3.595, 4.316, 16.884], [6.341, 2.568, 20.395], [8.139, 3.998, 22.607], [6.394, 1.59, 24.617], [8.138, 7.991, 24.194], [9.888, 4.034, 24.564], [6.392, 0.154, 23.092], [2.968, 5.184, 21.029], [2.843, 2.726, 20.137], [9.649, 6.428, 19.327], [8.257, 9.284, 20.427], [4.912, 7.572, 19.586], [1.139, 2.742, 24.197], [4.443, 0.036, 18.783], [2.89, 5.404, 23.097], [9.884, 9.284, 24.565], [6.404, 10.055, 20.883], [7.779, 7.525, 19.64], [3.314, 0.661, 11.419], [9.75, 6.715, 17.417], [6.156, 6.462, 17.118], [6.458, 8.881, 15.172], [4.416, 8.481, 16.763], [1.511, 9.25, 15.816], [0.13, 0.995, 13.871], [10.09, 1.081, 16.649], [0.659, 5.511, 16.396], [6.461, 6.217, 14.705], [8.103, 5.048, 18.984], [9.3, 8.39, 16.342], [3.236, 1.216, 15.008], [6.487, 1.249, 17.539]]}, "structure_after_r2SCAN": {"cell_angstrom": [10.5, 10.5, 30.0], "elements": "O O O O O O O O O O Si O O Si O Si O Si Si Si O O Si O Si Si O O O O O O O O O Si Si Si Si O O O O Si Si Si Si O O O O O O Si O Si Si Si O Si Si O O O Si O O O O O O O O O Hf O O Hf O O O O Hf Hf O Hf Hf O O O O O O O Hf Hf Hf O O O Hf O O O O Hf O O O O O Hf Hf O O O O Hf O O O Hf Hf O O Hf Hf O O O Hf O Hf O O Hf Hf O Hf O Hf O O O Ba O O O Ba Ag O O Ag Ba O Ag Ag Ba", "tags": "11111101011001100110110011000111111010000000110010101101010001010100000021221212222211112112111112211221111222121222221121212211222221111121221111111111111111", "positions_angstrom": [[4.093, 6.837, 14.689], [8.862, 9.838, 14.859], [10.55, 0.018, 11.266], [0.901, 2.344, 11.784], [7.647, 4.576, 10.396], [4.061, 2.005, 13.26], [4.453, 9.65, 7.141], [10.32, 4.549, 10.94], [8.537, 1.467, 6.692], [2.518, 4.685, 15.119], [3.437, 5.276, 11.982], [7.376, 3.233, 5.379], [0.946, 4.693, 7.381], [7.407, 9.458, 14.124], [5.616, 0.117, 10.896], [6.876, 3.673, 9.303], [5.668, 2.308, 6.904], [7.627, 1.799, 13.419], [1.137, 3.591, 10.77], [7.638, 4.477, 6.42], [8.66, 6.806, 11.137], [6.982, 2.115, 9.725], [7.037, 1.801, 6.164], [3.736, 7.984, 9.2], [4.993, 3.237, 13.693], [9.776, 10.05, 9.896], [4.227, 7.091, 6.793], [0.634, 2.072, 6.973], [2.06, 8.692, 7.274], [8.395, 9.362, 10.392], [2.556, 4.232, 11.113], [4.219, 6.231, 10.95], [6.583, 2.989, 13.237], [4.64, 4.529, 12.758], [2.404, 6.087, 12.867], [10.15, 5.696, 7.405], [7.725, 8.158, 11.266], [1.544, 3.213, 7.71], [5.978, 0.838, 9.552], [6.539, 0.26, 5.788], [0.088, 8.867, 9.107], [5.784, 6.479, 8.77], [7.687, 3.846, 7.918], [4.573, 2.698, 8.03], [9.628, 0.793, 15.14], [4.989, 7.192, 9.972], [0.469, 8.68, 7.525], [9.09, 5.178, 6.28], [6.185, 7.913, 10.8], [5.279, 3.87, 8.945], [6.866, 0.374, 13.522], [10.352, 9.984, 6.749], [1.348, 7.125, 14.991], [10.31, 1.27, 12.31], [9.738, 0.863, 8.879], [2.605, 6.227, 14.524], [5.798, 6.813, 7.162], [9.046, 5.422, 10.387], [4.536, 1.378, 8.986], [9.944, 0.983, 7.279], [3.575, 8.362, 7.611], [7.735, 8.468, 12.854], [6.461, 5.6, 6.334], [5.054, 3.658, 15.24], [6.073, 9.755, 7.004], [8.774, 1.78, 12.24], [9.519, 5.755, 8.898], [6.605, 8.215, 6.852], [3.15, 3.108, 7.37], [6.627, 10.364, 8.42], [1.504, 2.949, 9.298], [10.481, 7.232, 7.008], [4.67, 0.926, 22.724], [1.144, 5.258, 19.192], [1.168, 7.647, 24.114], [1.165, 8.901, 22.531], [4.545, 2.344, 17.658], [6.416, 5.063, 23.013], [2.726, 0.056, 16.564], [1.17, 6.176, 22.726], [6.416, 3.688, 24.484], [8.164, 8.903, 22.531], [9.917, 5.064, 23.014], [4.669, 2.396, 24.115], [2.546, 8.01, 19.639], [1.216, 3.654, 20.44], [9.815, 0.879, 18.701], [2.099, 2.956, 17.402], [8.167, 6.179, 22.724], [9.838, 4.785, 20.916], [10.228, 2.387, 20.1], [1.17, 3.65, 22.534], [3.121, 5.985, 17.36], [8.49, 9.888, 18.593], [3.052, 6.124, 19.293], [1.181, 9.258, 20.397], [2.945, 1.239, 18.206], [2.919, 1.248, 24.541], [2.917, 3.689, 24.492], [1.235, 0.129, 18.907], [8.152, 3.301, 20.268], [9.912, 1.25, 24.541], [2.919, 6.5, 24.542], [6.343, 4.791, 20.862], [8.471, 1.928, 14.823], [6.386, 5.881, 18.95], [4.611, 4.63, 18.851], [6.417, 8.94, 24.489], [8.168, 0.931, 22.715], [4.667, 6.178, 22.722], [2.937, 10.151, 20.995], [9.915, -0.187, 23.014], [4.744, 3.349, 20.45], [6.416, 6.497, 24.541], [9.917, 6.499, 24.54], [4.673, 8.902, 22.529], [4.664, 3.651, 22.533], [2.917, -0.186, 23.014], [10.2, 7.846, 20.16], [8.316, 2.148, 18.573], [1.166, 0.926, 22.731], [4.555, 9.115, 20.318], [4.669, 7.647, 24.113], [9.856, -0.207, 20.838], [2.918, 8.94, 24.483], [8.167, 2.397, 24.11], [3.643, 4.058, 16.812], [6.355, 2.274, 20.298], [8.167, 3.655, 22.528], [6.422, 1.246, 24.538], [8.166, 7.648, 24.115], [9.916, 3.691, 24.485], [6.42, -0.189, 23.013], [3.003, 4.875, 20.946], [2.879, 2.424, 20.051], [9.668, 6.124, 19.238], [8.292, 8.957, 20.349], [4.935, 7.277, 19.523], [1.167, 2.399, 24.118], [4.454, -0.238, 18.725], [2.918, 5.061, 23.018], [9.912, 8.941, 24.486], [6.436, 9.739, 20.801], [7.801, 7.198, 19.596], [3.354, 0.333, 11.575], [9.747, 6.459, 17.341], [6.161, 6.219, 17.07], [6.479, 8.774, 15.184], [4.422, 8.254, 16.771], [1.591, 9.035, 15.682], [0.181, 0.894, 13.85], [10.147, 0.871, 16.617], [0.625, 5.068, 16.406], [6.511, 6.057, 14.698], [8.12, 4.734, 18.892], [9.411, 8.194, 16.293], [3.292, 1.064, 14.923], [6.519, 0.923, 17.489]]}, "run_times": ["melt and quench of 2 cells with the learned potential PET-MAD, 64 runs (158 atoms): 1,926 to 5,491 s each on 4 vCPUs (AMD EPYC, Intel Xeon).", "r²SCAN relaxation, 122 runs (158 atoms): 113 to 1,238 s each on 16 vCPUs (AMD EPYC, Intel Xeon).", "HSE06 single point, 3 runs (158 atoms): 436 to 869 s each on 16 vCPUs (AMD EPYC, Intel Xeon)."]}